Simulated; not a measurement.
{"formula": "Rb7CuAu4O2", "space_group": "Immm", "property": "Mössbauer parameters", "of": {"nucleus": "197Au"}, "method": {"name": "r²SCAN", "program": "dft", "known_error": "Those of linear gold(I) were 11 to 38% too small, and those of square-planar gold(III) up to 1.9 mm/s off, most of all where the measured one is near zero."}, "notes": ["Spin–orbit coupling is left out, which can move the gradients at and beside Au. In our tests it moved some heavy elements' by next to nothing, and Bi's in Bi₂Se₃ by over half.", "The line was fitted to shifts from −1.47 to +2.45 mm/s, so one outside that range may be further off.", "The remaining notes are on the crystal's structure and ground state.", "r²SCAN binds monovalent Cu in oxides too weakly against divalent Cu and the metal, by about 0.1 eV for each Cu atom in our test against measurement. So it makes Cu₂O unstable against CuO and Cu, though the real one is stable.", "r²SCAN puts Cu's and Ag's filled d levels too high, so such a compound's gap is typically 0.6 to 1.1 eV too narrow, and can close."], "values": {"sites": {"Au1": {"isomer_shift_mm_per_s": null, "quadrupole_splitting_mm_per_s": 0.44, "Vzz_1e21_V_per_m2": 3.89, "asymmetry": 0.65, "Vzz_axis": "along b"}, "Au2": {"isomer_shift_mm_per_s": null, "quadrupole_splitting_mm_per_s": 0.21, "Vzz_1e21_V_per_m2": 1.89, "asymmetry": 0.39, "Vzz_axis": "along b"}}}, "structure": {"cell": {"a": 5.691, "b": 9.071, "c": 16.628}, "sites": [["Rb", "2a", 0, 0, 0], ["Rb", "4h", 0, 0.2075, 0.5], ["Rb", "8l", 0, 0.2792, 0.1657], ["Cu", "2d", 0.5, 0, 0.5], ["Au", "4i", 0, 0, 0.3085], ["Au", "4j", 0.5, 0, 0.15], ["O", "4g", 0, 0.302, 0]], "relaxed_in": "r²SCAN", "starting_structure": "a calculated one, made by putting other elements into a structure from the Materials Project or the Crystallography Open Database and relaxing it with the learned potential PET-OMat"}, "ground_state": {"method": "r²SCAN", "program": "dft", "energy_above_hull_meV_per_atom": 1, "magnetic_order": "none"}, "notes_on_the_results": {"notes": ["The parameters are for atoms at rest. Velocities are for the γ ray of 77.3 keV. The splitting has the sign of eQVzz, for the ground level's tabulated quadrupole moment Q of +547 mb (Stone, IAEA, INDC(NDS)-0833, 2021). A site's number counts its element's sites in the structure's order.", "At Au1 the isomer shift comes out as +8.31 mm/s.", "At Au2 the isomer shift comes out as +7.75 mm/s.", "By Löwdin's projections in the DFT code, Au1's d orbitals hold 9.95 electrons, and dxy + dx²−y² − (dxz + dyz)/2 − dz² is 0.00, with z along the axis of Vzz; Au2's d orbitals hold 9.95 electrons, and dxy + dx²−y² − (dxz + dyz)/2 − dz² is 0.00, with z along the axis of Vzz. These counts move charge from anions to cations, so they compare only between sites with like neighbours, and to about 0.03 electron. A positive imbalance makes Vzz more positive, but uneven p orbitals, which aren't counted, often outweigh it.", "The isomer shift is against a source in Pt, from the density at the nucleus by a straight line that is fitted to the measured shifts of 12 sites. It misses those by nearly a fifth of their range, so the shift isn't given as a value."]}, "run_times": {"this_property": ["r²SCAN single point with electric field gradients (14 atoms, 96 k-points): 29 s on 4 vCPUs (Intel Xeon).", "r²SCAN single point (14 atoms, 96 k-points): 50 s on 4 vCPUs (Intel Xeon).", "Together these used 5.3 vCPU-minutes."]}}